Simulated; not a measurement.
{"series": "Loss of NMe2 from M(NMe2)2(OiPr)2 as a radical, in the gas", "what_changes": "the central atom, M", "about": "These values are gathered from the members' own records, and the series may have further members that aren't given here. A pair of members is compared in the methods that have both. The methods disagree on it if two put it in opposite orders, each by more than any stated margin, and it's otherwise too close to tell if one is within that margin. Signs are counted likewise. A percentage is null where the mean size is within the margin. Agreement between methods doesn't show that they're right.", "quantities": [{"quantity": "the reaction's enthalpy at 298 K, in kJ/mol", "methods_and_checks": [{"for": ["Ti(NMe2)2(OiPr)2", "Zr(NMe2)2(OiPr)2", "Hf(NMe2)2(OiPr)2"], "about": "Single points, in Gaussian bases, on PBE0-D3(BJ) structures, with shared vibrational and spin–orbit terms. CCSD(T) is in a triple-zeta basis, with MP2's correction to quadruple zeta. A member may never have been made. The check that follows covers only the members that are marked as within it. On 30 measured transition metals' bond enthalpies (nearly all to F, Cl or methyl, and none of them to Zr or Hf), ωB97M-V is off by a mean of 18 kJ/mol (4.8%), and passes the marks that were set beforehand."}, {"for": ["Si(NMe2)2(OiPr)2", "Ge(NMe2)2(OiPr)2", "Sn(NMe2)2(OiPr)2"], "about": "Single points, in Gaussian bases, on PBE0-D3(BJ) structures, with shared vibrational and spin–orbit terms. CCSD(T) is in a triple-zeta basis, with MP2's correction to quadruple zeta. A member may never have been made. The check that follows covers only the members that are marked as within it. On 36 measured main-group bond enthalpies (nearly all to H, halogens or alkyls, and none of them to Ga or In), ωB97M-V is off by a mean of 10 kJ/mol (3.1%), and passes the marks that were set beforehand."}], "members": [{"member": "Ti(NMe2)2(OiPr)2", "note": "ωB97M-V's reaction energy is 29 kJ/mol below CCSD(T)'s 331 (both electronic), so the main value is unsure.", "ωB97M-V": 291.3, "PBE0-D3(BJ)": 292.2, "r²SCAN-D4": 302.1, "ωB97M(2)": 312.4, "CCSD(T)": 320.6}, {"member": "Zr(NMe2)2(OiPr)2", "ωB97M-V": 358.1, "PBE0-D3(BJ)": 344.3, "r²SCAN-D4": 332.5, "ωB97M(2)": 359.7, "CCSD(T)": 361.8}, {"member": "Hf(NMe2)2(OiPr)2", "ωB97M-V": 380.9, "PBE0-D3(BJ)": 362.7, "r²SCAN-D4": 351.9, "ωB97M(2)": 383.0, "CCSD(T)": 383.9}, {"member": "Si(NMe2)2(OiPr)2", "ωB97M-V": 438.7, "PBE0-D3(BJ)": 407.6, "r²SCAN-D4": 389.9, "ωB97M(2)": 435.9, "CCSD(T)": 433.9}, {"member": "Ge(NMe2)2(OiPr)2", "ωB97M-V": 313.6, "PBE0-D3(BJ)": 295.1, "r²SCAN-D4": 270.6, "ωB97M(2)": 323.6, "CCSD(T)": 328.3}, {"member": "Sn(NMe2)2(OiPr)2", "ωB97M-V": 246.0, "PBE0-D3(BJ)": 218.8, "r²SCAN-D4": 190.5, "ωB97M(2)": 252.1}], "agreement": {"margin": 4.0, "all methods": {"on_each_member's_sign": {"agree": 6, "disagree": 0}, "on_each_pair's_order": {"agree": 14, "disagree": 1}}, "PBE0-D3(BJ) against ωB97M-V": {"on_each_member's_sign": {"agree": 6, "disagree": 0}, "on_each_pair's_order": {"agree": 14, "disagree": 0, "too_close_to_tell": 1}, "mean_difference": -18.0, "mean_absolute_difference_as_percent_of_the_mean_size": 5.4, "mean_absolute_difference_in_changes_between_members_as_percent_of_their_mean_size": 15.7}, "r²SCAN-D4 against ωB97M-V": {"on_each_member's_sign": {"agree": 6, "disagree": 0}, "on_each_pair's_order": {"agree": 14, "disagree": 1}, "mean_difference": -31.9, "mean_absolute_difference_as_percent_of_the_mean_size": 10.5, "mean_absolute_difference_in_changes_between_members_as_percent_of_their_mean_size": 32.5}, "ωB97M(2) against ωB97M-V": {"on_each_member's_sign": {"agree": 6, "disagree": 0}, "on_each_pair's_order": {"agree": 15, "disagree": 0}, "mean_difference": 6.35, "mean_absolute_difference_as_percent_of_the_mean_size": 2.2, "mean_absolute_difference_in_changes_between_members_as_percent_of_their_mean_size": 11.6}, "CCSD(T) against ωB97M-V": {"on_each_member's_sign": {"agree": 5, "disagree": 0}, "on_each_pair's_order": {"agree": 10, "disagree": 0}, "mean_difference": 9.18, "mean_absolute_difference_as_percent_of_the_mean_size": 3.1, "mean_absolute_difference_in_changes_between_members_as_percent_of_their_mean_size": 22.1}}}, {"quantity": "the length of the bond that breaks, in Å", "methods_and_checks": ["Relaxed in PBE0-D3(BJ), in the DFT code. On 33 measured gas-phase bond lengths, PBE0-D3(BJ) is off by a mean of 0.009 Å (0.5%), and passes the marks that were set beforehand."], "members": [{"member": "Ti(NMe2)2(OiPr)2", "PBE0-D3(BJ)": 1.899}, {"member": "Zr(NMe2)2(OiPr)2", "PBE0-D3(BJ)": 2.05}, {"member": "Hf(NMe2)2(OiPr)2", "PBE0-D3(BJ)": 2.037}, {"member": "Si(NMe2)2(OiPr)2", "PBE0-D3(BJ)": 1.702}, {"member": "Ge(NMe2)2(OiPr)2", "PBE0-D3(BJ)": 1.801}, {"member": "Sn(NMe2)2(OiPr)2", "PBE0-D3(BJ)": 2.002}]}]}